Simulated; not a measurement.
{"formula": "Ba3SrPt2O9", "space_group": "P-3m1", "property": "relaxed structure and formation energy", "method": {"name": "r²SCAN", "program": "our DFT code", "known_error": "On oxides and halides in our tests, it missed measured formation enthalpies by 0.07 eV per atom and volumes by 1% on average. Its competing phases and elements may have used any of our builds. Put on one zero, their energies agreed within 0.13 meV per atom in nine of ten, but about one magnetic run in fifty ended in another state."}, "notes": ["A learned potential took the relaxation's first steps, and DFT finished it. No distortion of lower symmetry was looked for, except any that an order of spins or orbitals brings, so the crystal may be unstable against one.", "The values with spin–orbit coupling rest on a further run, with no atom moved and the spins started along c. All the others leave it out. In our tests on six compounds, our DFT code and VASP differed by 0.01 eV per atom on average in the coupling's effect on the formation energy.", "The hull is built from a list of measured and predicted phases of these elements, in the same method. Most of those were relaxed by a learned potential and then loosely by DFT, which in a few left the potential's cell as it was.", "In our tests the cohesive energies of 22 transition metals missed by 0.4 eV per atom on average, and a compound carries its elements' errors in proportion.", "The states at the Fermi level are averaged over about 0.1 eV.", "A label such as Ba1 counts that element's sites, in the structure's order.", "The formation energy is relative to bcc Ba, fcc Sr (ferromagnetic in r²SCAN, unlike the real metal; the moments lower that metal by about 8 meV per Sr atom), fcc Pt and O₂ molecules.", "Our list of phases has no other structure of this formula, so none was compared.", "Without a U, r²SCAN can turn an insulating oxide or halide with moments into a metal.", "r²SCAN can give a metal moments that are too large, or that the real one lacks, and can choose the wrong order."], "caution": "Some of these results are doubtful; see the notes after them.", "structure": {"cell": {"a": 5.906, "c": 7.372}, "sites": [["Ba", "1a", 0, 0, 0], ["Ba", "2d", "1/3", "2/3", 0.3194], ["Sr", "1b", 0, 0, 0.5], ["Pt", "2d", "1/3", "2/3", 0.845], ["O", "3e", 0.5, 0, 0], ["O", "6i", 0.1809, 0.8191, 0.6933]], "relaxed_in": "r²SCAN", "before_relaxation": {"source": "a calculated one from the Alexandria database", "space_group": "P-3m1", "cell": {"a": 5.979, "c": 7.486}, "sites": [["Ba", "1a", 0, 0, 0], ["Ba", "2d", "1/3", "2/3", 0.3154], ["Sr", "1b", 0, 0, 0.5], ["Pt", "2d", "1/3", "2/3", 0.844], ["O", "3e", 0.5, 0, 0], ["O", "6i", 0.18, 0.82, 0.693]]}}, "values": {"formation_energy_eV_per_atom": -1.949, "energy_above_hull_meV_per_atom": 36, "cohesive_energy_eV_per_atom": 4.94, "band_gap_eV": 0.0, "states_at_fermi_level_per_eV_per_atom": 0.53, "unenhanced_sommerfeld_coefficient_mJ_per_K2_per_mol_of_atoms": 1.25, "density_g_per_cm3": 7.71, "volume_Å3_per_atom": 14.84, "magnetic_order": "ferromagnetic", "kind_of_order_is_decided_in_this_method": true, "net_moment_μB_per_formula_unit": 2.0, "formation_energy_with_spin_orbit_eV_per_atom": -1.977, "band_gap_with_spin_orbit_eV": 0.0, "dimensions_of_bonding": 3, "is_polar": false, "nearest_neighbours_Å": {"Pt–O": 1.92, "Sr–O": 2.34, "Ba–O": 2.91}, "neighbours": {"Ba1": "12 O (6 at 2.92 and 6 at 2.95 Å) [BaO₁₂ cuboctahedron]", "Ba2": "12 O (3 at 2.91, 6 at 2.96 and 3 at 3.17 Å) [BaO₁₂ cuboctahedron]", "Sr": "6 O at 2.34 Å [SrO₆ octahedron, angles 87 to 93°]", "Pt": "6 O (3 at 1.92 and 3 at 2.05 Å) [PtO₆ octahedron]", "O1": "2 Pt at 2.05 Å (180° apart) and 4 Ba (2 at 2.91 and 2 at 2.95 Å)", "O2": "1 Pt at 1.92 Å, 1 Sr at 2.34 Å and 4 Ba (1 at 2.92, 2 at 2.96 and 1 at 3.17 Å)"}, "shortest_distances_of_other_pairs_Å": {"Ba–Pt": 3.5, "Ba–Sr": 3.66}, "lowest_mixture_of_other_formulas": [{"formula": "BaPtO3", "space_group": "P6_3cm", "share_of_atoms": 0.528, "formation_energy_eV_per_atom": -1.738, "structure_is_by_analogy": true}, {"formula": "BaO2", "space_group": "I4/mmm", "share_of_atoms": 0.2, "formation_energy_eV_per_atom": -2.087, "structure_is_from": "the Materials Project"}, {"formula": "Sr4PtO6", "space_group": "R-3c", "share_of_atoms": 0.183, "formation_energy_eV_per_atom": -2.488, "structure_is_from": "the Materials Project"}, {"formula": "Ba5Pt2O9", "space_group": "P321", "share_of_atoms": 0.089, "formation_energy_eV_per_atom": -2.183, "structure_is_from": "the Materials Project"}], "energy_above_that_mixture_meV_per_atom": 36}, "notes_on_the_results": {"notes": ["Through its 12 O, Ba1 shares faces with 6 Ba, 2 Sr and 6 Pt, and corners with 12 Ba. Through its 12 O, Ba2 shares faces with 6 Ba, 3 Sr and 5 Pt, and corners with 12 Ba. Through its 6 O, Sr shares faces with 8 Ba, and corners with 6 Pt. Through its 6 O, Pt shares faces with 8 Ba, and corners with 3 Sr and 3 Pt (Pt–O–Pt 180°).", "The Pt ions lie on a symmetry axis and, by a rough count from the net moment, may have their d level partly filled. Uniform strains that split it led to no clearly lower state, but no run started from a Jahn–Teller distortion that alternates from ion to ion. So r²SCAN could have missed a gap that needs such a distortion, or an order of the orbitals or charges.", "Its Fermi level lies about 0.3 eV below a gap of about 1.4 eV, with 2 holes between them for every 15 atoms.", "Its states at the Fermi level have no value with spin–orbit coupling, since the ground state and the further runs with it and without it don't all have the same net moment, which may or may not be the coupling's doing.", "The moments vanish in a run with spin–orbit coupling, so the magnetic order that is given may exist only without it."]}, "run_times": {"relaxation_and_ground_state": ["The learned potential PET-MAD, first guess at the structure, which DFT may not use (15 atoms): 11 s on 4 vCPUs (AMD EPYC).", "Our DFT code, r²SCAN single point, 4 runs (15 atoms): from 12 s (144 k-points, light settings) to 16 s (144 k-points, spin-polarised, light settings) on 4 vCPUs (AMD EPYC), summing to 56 s.", "Our DFT code, r²SCAN single point, 14 runs (spin-polarised): from 10 s (15 atoms, 100 k-points, light settings) to 2.2 min (60 atoms, 144 k-points) on 16 vCPUs (AMD EPYC), summing to 6.5 min.", "Our DFT code, r²SCAN relaxation, 2 runs (spin-polarised, 5 steps): 16 s (15 atoms, 240 k-points) and 2.1 min (60 atoms, 54 k-points) on 16 vCPUs (AMD EPYC).", "Our DFT code, r²SCAN single point (15 atoms, 144 k-points, spin-polarised, light settings): 74 s on 4 vCPUs (AMD EPYC).", "Our DFT code, r²SCAN single point, 2 runs (15 atoms, 100 k-points, spin-polarised, light settings): 49 to 67 s each on 16 vCPUs (AMD EPYC).", "Our DFT code, r²SCAN single point with band energies, 2 runs (15 atoms, 576 k-points, spin-polarised): 23 s (bands at 117 k-points) and 27 s (bands at 7 k-points) on 16 vCPUs (AMD EPYC).", "Our DFT code, r²SCAN single point with density of states (15 atoms, 100 k-points, 800-point k-mesh for the density of states, spin-polarised): 19 s on 16 vCPUs (AMD EPYC).", "Our DFT code, r²SCAN+SOC single point with density of states, 2 runs (15 atoms, 100 k-points, 800-point k-mesh for the density of states): 2.3 to 3.2 min each on 16 vCPUs (AMD EPYC).", "Our DFT code, r²SCAN+SOC single point with density of states (15 atoms, 100 k-points, 800-point k-mesh for the density of states): 48 s on 16 vCPUs (AMD EPYC).", "Together these used 5.0 vCPU-hours."]}}